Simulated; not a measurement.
{"formula": "Ca2Te2O7", "space_group": "Cm", "property": "spin–orbit splittings at the band edges", "method": {"name": "r²SCAN with spin–orbit coupling", "program": "dft", "known_error": "In our tests on 11 semiconductors with no atom heavier than tellurium, r²SCAN's split-off energies were typically 5% under the measured ones (in Carrier and Wei, arXiv:cond-mat/0403409), while its gaps are usually too narrow, and its spin splittings have had only one test against measurement (Sakano et al., arXiv:1205.3005)."}, "notes": ["The bands, and so the gap, were made self-consistent with spin–orbit coupling, with no atom moved.", "Coordinates of k are in the reciprocal axes of the conventional cell.", "The remaining notes are on the crystal's structure and ground state.", "The gap in r²SCAN is typically 20 to 30% too narrow, by our tests."], "caution": "The crystal's structure or ground state is in some doubt; see the notes after the results.", "structure": {"cell": {"a": 7.392, "b": 8.437, "c": 5.11, "beta": 90.26}, "sites": [["Ca", "4b", 0, 0.2255, 0], ["Te", "2a", 0.2151, 0, 0.5255], ["Te", "2a", 0.7038, 0, 0.4677], ["O", "2a", 0.0991, 0, 0.2062], ["O", "2a", 0.4375, 0, 0.3232], ["O", "2a", 0.9701, 0, 0.6762], ["O", "4b", 0.2436, 0.3367, 0.2315], ["O", "4b", 0.2705, 0.1761, 0.7262]], "relaxed_in": "r²SCAN", "starting_structure": "a calculated one from the Alexandria database"}, "values": {"r²SCAN_gap_without_the_coupling_eV": 3.41, "r²SCAN_gap_with_the_coupling_eV": 3.4, "valence_top_at": "near k = (0, 0.33, 0.5)", "conduction_bottom_at": "near k = (0.46, 0.46, 0)", "valence_spin_splitting_meV": 5, "conduction_spin_splitting_meV": 14, "conduction_spin_splitting_coefficient_α_eV_Å": 0.15}, "ground_state": {"method": "r²SCAN", "program": "dft", "energy_above_hull_meV_per_atom": 64, "magnetic_order": "none"}, "notes_on_the_results": {"notes": ["Without the coupling, neither edge is a threefold level that lies clear of the other bands, so no split-off energy is given.", "Spins at the valence edge: the band's two branches lie 4.8 meV apart. The edge is a valley away from the k-points at which time reversal makes them meet, so it has no linear coefficient. Of such points the band comes nearest to the edge at the zone-boundary point k = (0, 0, 0.5), 13 meV lower, near which its branches part by 2αk, with α of 0.06 eV Å roughly along [3 0 1] and next to nothing across it.", "Spins at the conduction edge: the band's two branches lie 14 meV apart. The edge lies 0.047 Å⁻¹ from the zone-boundary point k = (0.5, 0.5, 0), where time reversal makes them meet, and 2.0 meV lower than the band there. Near that point they part by 2αk, with a linear coefficient α of 0.15 eV Å along [1 1 1], 0.09 roughly along [1 0 −3], and next to nothing at right angles to both. The spins mix Rashba's pattern with a radial one. Their component along any one axis makes up at most 76% of their squared length, with each direction of k weighted by its splitting squared. The points that are equivalent to it, or nearly, have other axes, and over them all the share is 42%. Rashba's pattern makes up 36% of the spins' squared length, with the same weights.", "The remaining notes are on the crystal's structure and ground state.", "The crystal's relaxation moved far from the starting structure."]}, "run_times": {"this_property": ["r²SCAN+SOC single point with band energies (11 atoms, 54 k-points, with a search for the band edges over many further k-points): 34 s on 16 vCPUs (AMD EPYC)."]}}